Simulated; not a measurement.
{"formula": "FeNiP", "space_group": "P4/nmm", "property": "orbital make-up of the electronic states", "method": {"name": "r²SCAN, with Löwdin's projections of the states", "program": "our DFT code", "known_error": "In our tests on 61 crystals, our DFT code and VASP agreed within 0.05 eV on a centre and 1 point on a share nine times in ten, but another choice of orbitals often changes a share by 10 to 60% of itself, and typically moves a centre by 0.1 eV, or by 0.3 for an early metal's d and 0.7 for a metal's p."}, "notes": ["Our DFT code projects the states on free atoms' orbitals, made orthogonal by Löwdin's method, and our own script averages over energy, so counts and shares are approximate.", "A shell's centre is the mean energy of the middle 80% of its filled states, over all its element's atoms, and its marks are the means around their 10% and 90% points. Its count includes its share of the bonds, so a formally empty shell has one too.", "Energies are from the Fermi level, and states are counted down to −12 eV, or −17 for P 3p. A shell may have gaps between its marks, so its centre is a mean and needn't be a level. Weight in a distant band can pull a mark far out, and the centre too.", "Densities of states are of both spins, and are converged to about 5%, except beside narrow peaks and in dips. Those at the Fermi level are averaged over about 0.1 eV, so beside a steep edge they take in its tail.", "The rest of the states lies in shells that aren't named, such as most elements' outer s, or in no orbital, as between the atoms. Most metals' empty p shells aren't projected on, so their neighbours' counts and shares take in part of that weight.", "The remaining notes are on the crystal's structure and ground state.", "r²SCAN puts the magnetic metals Cr, Fe and Co too low in energy beside many of their compounds, so one that has been made can seem unstable, most of all where that element is among its competing phases.", "r²SCAN can give a metal moments that are too large, or that the real one lacks, and can choose the wrong order."], "caution": "The crystal's structure or ground state is in some doubt; see the notes after the results.", "structure": {"origin_choice": 2, "cell": {"a": 3.443, "c": 5.761}, "sites": [["Fe", "2c", 0.25, 0.25, 0.3648], ["Ni", "2a", 0.75, 0.25, 0], ["P", "2c", 0.25, 0.25, 0.7468]], "relaxed_in": "r²SCAN", "starting_structure": "a calculated one from the Alexandria database"}, "values": {"filled_shells": {"Fe 3d": {"electrons_per_atom": 6.8, "centre_eV": -2.85, "lower_mark_eV": -5.3, "upper_mark_eV": -0.6}, "Ni 3d": {"electrons_per_atom": 8.9, "centre_eV": -2.7, "lower_mark_eV": -5.1, "upper_mark_eV": -1.0}, "P 3p": {"electrons_per_atom": 3.9, "centre_eV": -5.64, "lower_mark_eV": -7.7, "upper_mark_eV": -2.1}}, "states_at_the_fermi_level_per_eV_per_atom": 0.29, "mean_states_per_eV_per_atom_in_ranges_from_the_fermi_level": {"−1.5 to 0 eV": 0.84, "−0.3 to 0 eV": 0.45, "0 to 0.3 eV": 0.21, "0 to 1.5 eV": 0.66}, "shares_at_the_fermi_level_percent": {"Fe 3d": 74, "Ni 3d": 16, "P 3p": 6, "the rest": 5}, "states_at_the_fermi_level_per_eV_per_atom_of_its_element": {"Fe 3d": 0.64, "Ni 3d": 0.13, "P 3p": 0.049}}, "ground_state": {"method": "r²SCAN", "program": "our DFT code", "energy_above_hull_meV_per_atom": 31, "magnetic_order": "antiferromagnetic"}, "notes_on_the_results": {"notes": ["Within 1.5 eV of the Fermi level the density of states, per eV and atom and averaged over about 0.1 eV, is highest (1.46) at −0.50 eV. It stays above half of that from −0.78 to −0.33 eV. Within 1.5 eV of the Fermi level it is lowest (0.19) at +0.15 eV.", "The remaining notes are on the crystal's structure and ground state.", "The crystal lies 31 meV per atom above another structure of this formula, one built by analogy with a form of FeCoP, in space group Pnma.", "Another structure of this formula, one from the Materials Project in space group P-62m, lies 19 meV per atom below the crystal."]}, "run_times": {"this_property": ["Our DFT code, r²SCAN single point with density of states (6 atoms, 600 k-points, 4,332-point k-mesh for the density of states, spin-polarised): 53 s on 16 vCPUs (Intel Xeon)."]}}